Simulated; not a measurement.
{"formula": "TlMnPaSe4", "space_group": "P2_1/m", "property": "electric field gradients and quadrupole couplings", "method": {"name": "r²SCAN+rVV10", "program": "dft", "known_error": "In our tests on 74 crystals, none a known magnet or with a U, 83 quadrupole couplings lay typically 10% from the measured ones, but small ones can be far off, and in four salts with nearly degenerate d orbitals Fe's Mössbauer splittings were mostly 1.6 to 3 times too large."}, "notes": ["The gradients are for atoms at rest. Vzz is the tensor's principal value of largest size. A coupling is the size of eQVzz/h, for the isotope's tabulated quadrupole moment Q (Stone, IAEA, INDC(NDS)-0833, 2021). A site's number counts its element's sites in the structure's order.", "Spin–orbit coupling is left out, which can move the gradients at and beside Tl and Pa. In our tests it moved some heavy elements' by next to nothing, and Bi's in Bi₂Se₃ by over half.", "We haven't compared a gradient at Tl with measurement, so the known error doesn't cover it.", "The gradients are those of the magnetic state, whose order, uneven filling of the orbitals or slight distortion can give a site a gradient or an asymmetry that the structure's symmetry forbids. Where it makes a site's atoms differ, the largest is given. An NQR line leaves out the hyperfine field of that order, which would split it.", "The remaining notes are on the crystal's structure and ground state.", "Few compounds of Pa have been made, so a missing competing phase is likelier than usual.", "Without a U, the gap in r²SCAN+rVV10 of a compound with moments on an open d shell can be several times too narrow.", "With spin–orbit coupling a gap in r²SCAN+rVV10 is usually too narrow, so it needn't be nearer the real one than the gap without.", "r²SCAN+rVV10 can choose the wrong magnetic order, or give one to a crystal that really has none."], "caution": "The crystal's structure or ground state is in some doubt; see the notes after the results.", "structure": {"cell": {"a": 6.734, "b": 6.675, "c": 8.983, "beta": 110.42}, "sites": [["Tl", "2e", 0.253, 0.25, 0.4461], ["Mn", "2e", 0.7247, 0.25, 0.8167], ["Pa", "2e", 0.2677, 0.25, 0.9431], ["Se", "2e", 0.9404, 0.25, 0.6489], ["Se", "2e", 0.9657, 0.25, 0.0927], ["Se", "4f", 0.4635, 0.5162, 0.7914]], "relaxed_in": "r²SCAN+rVV10", "starting_structure": "a calculated one from the Alexandria database"}, "values": {"sites": {"Tl": {"Vzz_1e21_V_per_m2": -8.82, "asymmetry": 0.03}, "Mn": {"Vzz_1e21_V_per_m2": -3.36, "asymmetry": 0.17, "Vzz_axis": "at 27° to its shortest bond (to Se)", "isotope": "55Mn", "quadrupole_coupling_size_MHz": 26.8, "highest_NQR_line_MHz": 7.99}, "Pa": {"Vzz_1e21_V_per_m2": null}, "Se1": {"Vzz_1e21_V_per_m2": 5.84, "asymmetry": 0.67}, "Se2": {"Vzz_1e21_V_per_m2": -7.55, "asymmetry": 0.07}, "Se3": {"Vzz_1e21_V_per_m2": 4.01, "asymmetry": 0.54}}}, "ground_state": {"method": "r²SCAN+rVV10", "program": "dft", "energy_above_hull_meV_per_atom": 60, "magnetic_order": "antiferromagnetic"}, "notes_on_the_results": {"notes": ["In 10²¹ V/m², Vzz comes out as +40.7 (asymmetry 0.77) at Pa. That isn't given as a value, since the f shell may be partly filled, and this calculation can't be relied on for which of its orbitals are filled.", "By Löwdin's projections, Mn's d orbitals hold 5.42 electrons, and dxy + dx²−y² − (dxz + dyz)/2 − dz² is −0.04, with z along the axis of Vzz. These counts move charge from anions to cations, so they compare only between sites with like neighbours, and to about 0.03 electron. A positive imbalance makes Vzz more positive, but uneven p orbitals, which aren't counted, often outweigh it.", "The remaining notes are on the crystal's structure and ground state.", "The ground state's band edges weren't searched for again with spin–orbit coupling, so its gap with that may be too wide."]}, "run_times": {"this_property": ["r²SCAN+rVV10 single point with electric field gradients (28 atoms, 60 k-points, spin-polarised): 4.6 min on 16 vCPUs (Intel Xeon).", "r²SCAN+rVV10 single point (28 atoms, 60 k-points, spin-polarised): 1.7 min on 16 vCPUs (Intel Xeon).", "Together these used 1.7 vCPU-hours."]}}